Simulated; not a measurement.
{"formula": "CaAu3Ga", "space_group": "Pa-3", "property": "dilute substitutional solute", "of": {"solute": "Ge"}, "method": {"name": "r²SCAN supercell, relaxed in a fixed cell and corrected for its strain", "program": "dft", "known_error": "In pure non-magnetic metals, plain r²SCAN missed 22 measured heats of solution by 0.13 eV on average and up to 0.5, 32 changes of volume by 0.6 Å³ and up to 3.8, with transition metals' the worst, and 18 bindings with a vacancy by 0.07 eV and up to 0.2, and all three heats at saturation were 0.3 to 0.7 eV too high; no compound was checked."}, "notes": ["One atom of Ge took the place of one of Ga or Ca or Au in a supercell of 80 atoms that repeats every 13.0 Å, and the atoms were relaxed in the fixed cell. Each of three unlike sites was calculated.", "The values leave out spin–orbit coupling."], "structure": {"cell": {"a": 9.196}, "sites": [["Ca", "8c", 0.1103, 0.1103, 0.1103], ["Au", "24d", 0.0711, 0.737, 0.1327], ["Ga", "8c", 0.384, 0.384, 0.384]], "relaxed_in": "r²SCAN", "starting_structure": "a measured one from the Crystallography Open Database"}, "values": {"replaces": "Ga", "heat_of_solution_from_its_element_eV": -0.04, "chemical_potential_of_the_replaced_atom_for_that_heat_from_its_element_eV": -0.59, "heat_of_solution_at_saturation_eV": 0.08, "change_of_volume_Å3_per_solute_atom": -0.5}, "ground_state": {"method": "r²SCAN", "program": "dft", "energy_above_hull_meV_per_atom": 0, "magnetic_order": "none"}, "notes_on_the_results": {"notes": ["Its heat of solution on Ga is −0.04 eV, counted from Ge (space group Fd-3m), so dissolving it gives off heat. That is for the growth of the host that favours the solute most, with a chemical potential, counted from the element at 0 K, of −0.59 eV for Ga, in equilibrium with solid CaAu₂ from the Materials Project and solid Ca₂Au₇ (structure by analogy). The heat would be 0.49 eV on Ca and 0.66 eV on Au, in the growth that favours each. So those differences needn't be site preferences. The Ge prefers the site of Ga to that of Au by 0.86 eV where the host is grown poorest in Ga, the site of Ga to that of Ca by 0.40 eV where it is poorest in Ca, and the site of Ga to that of Au by 0.55 eV where it is poorest in Au. At saturation the heat on Ga is 0.08 eV, with chemical potentials, counted from the elements at 0 K, of 0.00 eV for Ge and −0.47 eV for Ga, in equilibrium with elemental Ge and solid Ca₃Au₉Ge₂ from the Materials Project. The higher the heat at saturation, the less dissolves.", "With the Ge on Ga, relaxing moves the nearest atoms: 6 Au by under 0.01 Å on average. The Ge ends 0.06 Å off the site, and as nearest neighbours has 6 Au at 2.58 to 2.73 Å. By the cell's stress and the host's bulk modulus, each atom of Ge would shrink the crystal by 0.5 Å³, or 2% of a mean atom's volume. The solute is set against the supercell relaxed without it, which lies 0.03 eV above the undistorted crystal. This state has no moments, and no run started with one on the solute.", "On Ca the Ge would change the volume by −4.3 Å³, and has 12 Au at 2.77 to 3.83 Å, 3 Ga at 3.27 Å and 1 Ca at 3.61 Å. On Au it would change the volume by −2.3 Å³, and has 6 Au at 2.71 to 3.27 Å, 2 Ga at 2.71 to 2.92 Å and 2 Ca at 3.09 to 3.12 Å.", "No site between the atoms was calculated. Each cell was relaxed again after the Ge had been pushed 0.3 Å off its place, so that no symmetry could hold it. That gained no more than 0.02 eV. A lower form may still have been missed. Zero-point motion and the entropy of vibrations are left out."]}, "run_times": {"this_property": ["Choice of a supercell: 1 s on 16 vCPUs (AMD EPYC).", "r²SCAN single point, 9 runs: from 27 s (40 atoms, 250 k-points) to 19 min (80 atoms, 5×5×5 k-mesh) on 16 vCPUs, summing to 60 min.", "r²SCAN relaxation in a fixed cell, 9 runs (80 atoms, 2×2×2 k-mesh): from 33 s (5 steps) to 4.7 min (8 steps) on 16 vCPUs, summing to 18 min.", "Together these used 21 vCPU-hours.", "Its runs, timed or not, include those on the perfect crystal, but not any shared ones behind its elements' energies and its competing phases."]}}